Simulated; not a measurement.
{"material": "amorphous SiO₂/largely crystalline HfO₂ with an oxide layer of 75% V and 25% Sc", "family": "dipole layers between amorphous silica and largely crystalline hafnia", "design": {"dopant": "V", "codopant": "Sc", "share": 25}, "added_cations_1e14_per_cm2": {"Sc": 1.81, "V": 5.44}, "method": "Learned potentials made this structure. NEP89 quenched the two films, and PET-MAD relaxed them, and then, with every mass set to 25 u, melted the middle of the stack at 5000 K, held it at 3200 K for 4.5 ps, cooled it to 1400 K in 9 ps and then to 100 K, and relaxed it. r²SCAN at 500 eV (PAW, Γ point, dipole correction) then relaxed it for up to 12 steps, towards 0.12 eV/Å. Atoms tagged 0 stayed where the potentials put them, and those tagged 2 moved as one body. The undoped stacks' and crystalline oxides' values were calculated beforehand in the DFT code, with the same PAW files. A threshold shift is the vacuum step of a blank, which is the same stack with a layer of HfO₂, less this stack's.", "check_against_measurements": "This method missed its check: for six elements, differences between mean shifts were 0.32 V off, where 0.25 was allowed and predicting no change gives 0.44. That supports a large change's direction, and not its size. The other quantities are unchecked. Measured with Sc alone, in other stacks: −0.05 V for a whole film of its oxide, with fixed charge taken out (Adachi et al., ECS Transactions 11(4), 157, 2007). No measured shift was compared for V.", "limits": "There is no silicon channel, gate metal or fixed charge, and the layer was put at the interface by hand. The potentials have no explicit long-range electrostatics. PET-MAD's energies favour large dipoles more than r²SCAN's do, so it probably exaggerates differences between layers. The slab's free faces can set its gap. The melt's height is fixed by an assumed volume for each oxide, which the added thickness mostly repeats.", "note": "This is one small glass. Its step scatters from glass to glass by 0.6 to 1.2 V, depending on the layer, so only the mean of many is a prediction. A state's shares are as the DFT code divides it among the atoms, and another division would give other shares.", "zero_of_the_shifts": "The blank only adds HfO₂ to HfO₂, which should shift nothing, yet its vacuum step lies 0.26 ± 0.05 V from that of the stack with no layer, for an unknown cause. So the zero of these shifts is unsure by about that much, and those from the blank were mostly more negative than the measured ones. This layer's mean shift is negative from the blank and positive from the stack with no layer, so the calculation doesn't show which way it moves a threshold.", "threshold_shift_of_all_cells_V": {"mean": -0.127, "standard_error": 0.072, "cells": 121, "mean_from_the_stack_with_no_layer": 0.141}, "r2SCAN": {"vacuum_step_hafnia_less_silica_eV": -1.854, "slab_gap_eV": 1.616, "highest_filled_state_shares": {"O": 0.94, "Si": 0.03, "Hf": 0.02, "V": 0.01, "Sc": 0.0}, "lowest_empty_state_shares": {"O": 0.24, "Si": 0.0, "Hf": 0.03, "V": 0.73, "Sc": 0.0}, "threshold_shift_V": 0.361, "largest_force_left_eV_per_angstrom": 0.115, "dopants": {"Sc": {"effective_coordination_number": 5.52, "oxygen_bond_angstrom": 2.109, "share_of_its_oxygens_on_Si": 0.0, "share_of_its_oxygens_on_Hf": 0.92}, "V": {"effective_coordination_number": 4.03, "oxygen_bond_angstrom": 1.735, "share_of_its_oxygens_on_Si": 0.17, "share_of_its_oxygens_on_Hf": 0.62}}, "Si_O_Si_bridges": 44, "oxygens_on_one_Si": 8, "O_O_bonds": 0}, "HSE06_on_that_structure": {"vacuum_step_hafnia_less_silica_eV": -1.968, "slab_gap_eV": 2.864}, "structure_from_the_learned_potentials": {"cell_angstrom": [10.5, 10.5, 30.0], "elements": "O Si Si O O Si Si O O Si O O Si O O O O O Si O O O O O O O O O Si O O Si O O O Si Si O O O Si O O O Si O O Si O O Si Si Si O Si O O O O Si O O Si Si Si O Si Si O O O O Hf Hf O Hf Hf O O O Hf Hf O O O O O O O O O O Hf O O O Hf Hf Hf O O O O O O Hf O Hf O O O O O O O O O Hf Hf Hf O O O Hf O O O Hf O O Hf Hf Hf O O Hf O O Hf O O Hf O Hf V O O O V O V O V Sc O O O V O O O V Sc O O O O O O O", "tags": "10001011111010010011000010101010111011110000100001011100011010100010011012111211221212221212222112122111222112121122222121111112121121222211112211111111111111111111111111", "positions_angstrom": [[10.308, 0.009, 10.222], [2.773, 7.508, 6.27], [5.548, 6.995, 7.074], [3.584, 1.217, 8.015], [2.532, 1.522, 10.283], [3.217, 6.475, 8.78], [0.066, 4.918, 10.704], [3.029, 2.899, 12.428], [4.308, 10.156, 10.205], [7.341, 10.396, 11.463], [8.167, 2.407, 9.655], [2.497, 7.604, 7.869], [2.36, 1.531, 11.897], [8.548, 8.969, 6.112], [0.393, 4.509, 6.848], [10.233, 9.87, 13.08], [6.854, 7.806, 7.586], [10.115, 5.268, 9.211], [3.924, 1.109, 9.567], [5.924, 0.488, 12.049], [9.142, 8.653, 8.682], [6.147, 5.694, 6.312], [2.276, 0.732, 5.882], [8.913, 0.657, 7.649], [1.463, 4.123, 10.765], [10.33, 0.14, 5.504], [0.766, 1.494, 12.176], [8.212, 4.478, 7.556], [10.15, 0.363, 11.804], [4.796, 1.503, 5.732], [9.338, 4.097, 11.324], [2.027, 4.667, 6.802], [2.829, 6.733, 10.322], [8.551, 1.825, 14.535], [5.1, 2.167, 9.961], [0.05, 9.358, 9.102], [5.365, 3.754, 9.764], [3.365, 7.016, 14.676], [7.367, 10.48, 9.819], [2.009, 8.002, 12.479], [6.69, 4.342, 7.013], [7.545, 0.778, 5.388], [4.416, 7.71, 6.117], [2.776, 3.269, 6.392], [7.764, 3.135, 14.025], [5.593, 3.934, 8.155], [2.401, 5.958, 5.834], [9.656, 5.201, 7.664], [9.346, 6.672, 7.053], [7.389, 2.994, 12.458], [8.824, 0.057, 6.117], [2.876, 4.256, 11.564], [1.527, 7.388, 11.055], [0.949, 8.359, 9.955], [1.202, 10.078, 6.21], [2.55, 5.073, 8.29], [4.798, 6.534, 8.434], [0.358, 6.321, 11.458], [4.109, 4.467, 10.513], [6.364, 1.635, 6.145], [6.716, 4.328, 10.445], [6.475, 1.238, 7.728], [7.93, 3.385, 10.98], [3.366, 1.736, 6.499], [7.773, 1.135, 8.711], [0.888, 9.844, 7.8], [4.548, 10.097, 11.85], [8.456, 7.984, 7.378], [6.737, 3.186, 5.9], [2.753, 5.374, 12.73], [7.504, 8.992, 12.241], [1.851, 8.677, 5.616], [4.534, 3.395, 20.504], [4.588, 2.196, 24.186], [1.096, 7.004, 18.962], [4.511, 8.919, 17.117], [1.017, 8.421, 20.482], [2.837, 1.048, 24.61], [9.886, 7.216, 20.76], [3.106, 0.082, 17.233], [2.835, 10.113, 23.082], [6.34, 10.112, 23.081], [10.037, 9.868, 20.92], [4.587, 3.449, 22.604], [9.732, 2.036, 20.543], [6.34, 8.739, 24.551], [9.838, 8.738, 24.562], [8.098, 8.701, 22.599], [4.723, 1.83, 19.084], [2.835, 6.3, 24.611], [8.523, 4.515, 14.459], [4.588, 0.724, 22.795], [9.835, 4.858, 23.087], [8.087, 5.977, 22.791], [6.338, 1.047, 24.609], [6.199, 7.215, 20.39], [6.519, 5.648, 18.95], [4.587, 7.446, 24.183], [9.913, 5.771, 19.232], [1.079, 8.7, 22.599], [8.09, 3.451, 22.602], [7.9, 9.32, 15.07], [5.119, 9.0, 15.302], [6.201, 1.998, 21.038], [1.086, 0.728, 22.794], [2.834, 4.86, 23.089], [4.586, 5.974, 22.796], [1.024, 3.115, 20.462], [2.888, 4.657, 20.972], [6.339, 3.488, 24.557], [2.859, 2.153, 20.744], [8.089, 0.727, 22.791], [2.782, 9.878, 20.857], [4.221, 7.394, 18.513], [1.086, 3.449, 22.607], [2.833, 8.74, 24.551], [6.337, 6.299, 24.61], [8.089, 2.194, 24.184], [6.337, 4.861, 23.086], [2.793, 5.9, 19.316], [4.588, 8.699, 22.599], [4.53, 4.748, 18.973], [1.108, 9.678, 18.707], [2.883, 0.703, 19.329], [10.066, 5.595, 17.116], [9.79, 4.515, 20.914], [8.18, 6.801, 18.896], [8.089, 7.446, 24.182], [1.201, 4.506, 19.054], [9.833, 3.486, 24.56], [6.33, 8.383, 13.833], [9.382, 0.071, 14.742], [1.084, 7.448, 24.183], [8.066, 4.274, 18.94], [9.834, 6.295, 24.611], [9.838, 10.108, 23.084], [9.837, 1.043, 24.612], [1.085, 5.975, 22.795], [4.612, 8.399, 20.444], [7.59, 1.273, 19.142], [9.888, 8.324, 16.686], [8.057, 3.122, 20.536], [2.837, 3.489, 24.562], [1.086, 2.194, 24.189], [6.971, 5.287, 15.226], [8.346, 6.711, 15.379], [0.665, 6.574, 14.672], [1.132, 1.651, 18.969], [1.605, 9.673, 16.954], [3.237, 0.315, 12.516], [6.112, 0.803, 19.784], [6.479, 5.53, 16.861], [2.176, 6.712, 13.703], [9.856, 0.497, 19.23], [6.599, 8.997, 17.418], [8.602, 0.863, 11.9], [2.399, 8.284, 16.602], [9.916, 6.732, 15.918], [8.679, 9.3, 18.881], [2.886, 7.321, 20.756], [6.194, 6.373, 14.154], [8.274, 9.25, 17.171], [8.125, 8.184, 20.489], [4.743, 9.927, 19.053], [6.388, 3.626, 14.847], [6.362, 9.873, 20.886], [8.891, 0.309, 16.964], [4.84, 8.682, 12.528], [0.727, 10.433, 15.723], [6.346, 4.528, 20.862]]}, "structure_after_r2SCAN": {"cell_angstrom": [10.5, 10.5, 30.0], "elements": "O Si Si O O Si Si O O Si O O Si O O O O O Si O O O O O O O O O Si O O Si O O O Si Si O O O Si O O O Si O O Si O O Si Si Si O Si O O O O Si O O Si Si Si O Si Si O O O O Hf Hf O Hf Hf O O O Hf Hf O O O O O O O O O O Hf O O O Hf Hf Hf O O O O O O Hf O Hf O O O O O O O O O Hf Hf Hf O O O Hf O O O Hf O O Hf Hf Hf O O Hf O O Hf O O Hf O Hf V O O O V O V O V Sc O O O V O O O V Sc O O O O O O O", "tags": "10001011111010010011000010101010111011110000100001011100011010100010011012111211221212221212222112122111222112121122222121111112121121222211112211111111111111111111111111", "positions_angstrom": [[10.303, 0.069, 10.147], [2.773, 7.508, 6.27], [5.548, 6.995, 7.074], [3.584, 1.217, 8.015], [2.568, 1.486, 10.296], [3.217, 6.475, 8.78], [0.061, 4.927, 10.708], [3.034, 2.839, 12.441], [4.36, 10.138, 10.148], [7.399, 10.311, 11.426], [8.189, 2.409, 9.635], [2.497, 7.604, 7.869], [2.405, 1.453, 11.909], [8.548, 8.969, 6.112], [0.393, 4.509, 6.848], [10.351, 9.671, 12.936], [6.854, 7.806, 7.586], [10.115, 5.268, 9.211], [3.954, 1.099, 9.554], [5.988, 0.342, 12.078], [9.142, 8.653, 8.682], [6.147, 5.694, 6.312], [2.276, 0.732, 5.882], [8.913, 0.657, 7.649], [1.442, 4.097, 10.801], [10.33, 0.14, 5.504], [0.812, 1.392, 12.198], [8.212, 4.478, 7.556], [10.226, 0.255, 11.752], [4.796, 1.503, 5.732], [9.314, 4.123, 11.322], [2.027, 4.667, 6.802], [2.821, 6.727, 10.314], [8.417, 1.68, 14.476], [5.136, 2.145, 9.969], [0.05, 9.358, 9.102], [5.365, 3.738, 9.753], [3.681, 6.931, 14.63], [7.392, 10.485, 9.808], [2.132, 7.953, 12.488], [6.69, 4.342, 7.013], [7.545, 0.778, 5.388], [4.416, 7.71, 6.117], [2.776, 3.269, 6.392], [7.719, 2.992, 13.9], [5.593, 3.934, 8.155], [2.401, 5.958, 5.834], [9.656, 5.201, 7.664], [9.346, 6.672, 7.053], [7.367, 2.846, 12.33], [8.824, 0.057, 6.117], [2.88, 4.183, 11.552], [1.545, 7.388, 11.077], [0.947, 8.41, 10.028], [1.202, 10.078, 6.21], [2.55, 5.073, 8.29], [4.798, 6.534, 8.434], [0.376, 6.322, 11.466], [4.081, 4.409, 10.48], [6.364, 1.635, 6.145], [6.708, 4.347, 10.422], [6.475, 1.238, 7.728], [7.927, 3.402, 10.923], [3.366, 1.736, 6.499], [7.773, 1.135, 8.711], [0.888, 9.844, 7.8], [4.592, 10.005, 11.78], [8.456, 7.984, 7.378], [6.737, 3.186, 5.9], [2.876, 5.324, 12.7], [7.577, 8.839, 12.047], [1.851, 8.677, 5.616], [4.714, 3.43, 20.202], [4.777, 2.202, 23.88], [1.262, 7.015, 18.643], [4.616, 8.963, 16.8], [1.192, 8.423, 20.177], [3.026, 1.054, 24.304], [10.078, 7.224, 20.477], [3.256, 0.182, 16.928], [3.024, 10.119, 22.777], [6.529, 10.118, 22.775], [10.244, 9.884, 20.621], [4.777, 3.455, 22.298], [9.906, 2.032, 20.233], [6.529, 8.745, 24.245], [10.027, 8.744, 24.256], [8.288, 8.707, 22.293], [4.919, 1.874, 18.786], [3.024, 6.306, 24.305], [8.574, 4.326, 14.279], [4.777, 0.73, 22.489], [10.024, 4.864, 22.781], [8.276, 5.983, 22.485], [6.528, 1.053, 24.303], [6.339, 7.243, 20.066], [6.717, 5.648, 18.68], [4.776, 7.452, 23.877], [10.103, 5.77, 18.955], [1.268, 8.706, 22.293], [8.279, 3.457, 22.296], [7.984, 9.156, 14.865], [5.248, 9.134, 15.013], [6.383, 2.015, 20.755], [1.276, 0.734, 22.488], [3.023, 4.866, 22.783], [4.775, 5.98, 22.49], [1.202, 3.113, 20.157], [3.072, 4.667, 20.671], [6.528, 3.494, 24.251], [3.052, 2.172, 20.445], [8.279, 0.733, 22.485], [2.975, 9.885, 20.529], [4.278, 7.464, 18.22], [1.275, 3.455, 22.301], [3.022, 8.746, 24.245], [6.526, 6.305, 24.304], [8.279, 2.2, 23.878], [6.526, 4.867, 22.78], [2.968, 5.927, 19.012], [4.778, 8.705, 22.293], [4.723, 4.796, 18.688], [1.241, 9.68, 18.382], [3.078, 0.745, 19.028], [10.112, 5.471, 16.869], [9.974, 4.508, 20.619], [8.371, 6.803, 18.636], [8.278, 7.452, 23.876], [1.387, 4.51, 18.763], [10.022, 3.492, 24.255], [6.395, 8.288, 13.612], [9.373, -0.021, 14.524], [1.273, 7.454, 23.878], [8.236, 4.265, 18.656], [10.023, 6.301, 24.305], [10.027, 10.114, 22.778], [10.026, 1.049, 24.306], [1.274, 5.981, 22.489], [4.753, 8.428, 20.117], [7.75, 1.315, 18.832], [9.933, 8.2, 16.48], [8.236, 3.112, 20.237], [3.026, 3.495, 24.256], [1.276, 2.2, 23.883], [7.089, 5.23, 14.981], [8.554, 6.568, 14.964], [0.95, 6.477, 14.631], [1.312, 1.652, 18.681], [1.753, 9.792, 16.658], [3.306, 0.234, 12.485], [6.283, 0.833, 19.488], [6.669, 5.566, 16.611], [2.437, 6.678, 13.686], [10.006, 0.487, 18.932], [6.699, 8.75, 17.147], [8.669, 0.712, 11.978], [2.517, 8.399, 16.252], [10.045, 6.632, 15.689], [8.752, 9.332, 18.661], [3.047, 7.318, 20.479], [6.292, 6.29, 13.911], [8.354, 9.117, 16.94], [8.28, 8.162, 20.219], [4.933, 9.973, 18.717], [6.38, 3.604, 14.682], [6.515, 9.905, 20.581], [8.941, 0.192, 16.685], [4.873, 8.536, 12.33], [0.745, 10.501, 15.51], [6.534, 4.544, 20.578]]}, "run_times": ["melt and quench of 2 cells with the learned potential PET-MAD, 64 runs (170 atoms): 3,135 to 6,532 s each on 4 vCPUs (AMD EPYC).", "r²SCAN relaxation, 127 runs (170 atoms): 95 to 1,466 s each on 16 vCPUs (AMD EPYC, Intel Xeon).", "HSE06 single point, 4 runs (170 atoms): 606 to 835 s each on 16 vCPUs (AMD EPYC)."]}